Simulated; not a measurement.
{"formula": "CaScPuO6", "space_group": "P-31c", "property": "effective masses", "method": {"name": "r²SCAN without spin–orbit coupling or phonons, as the bare bands' conductivity masses, averaged over each edge's carriers at 300 K", "program": "The DFT code and BoltzTraP2 26.3.1"}, "notes": ["A carrier's mass is the harmonic mean over directions.", "The distance to the next band is the least at one k-point, among the states within 0.1 eV of the edge.", "A density-of-states mass is that of one band with both spins which would hold as many carriers.", "The moments are held in their order, which a real crystal may have lost at 300 K. Another order, even of nearly the same energy, can halve or double a heavy mass.", "In reality an actinide's 5f bands are much changed by spin–orbit coupling and by correlation, which are left out, so the figures for any edge that is made of them are only a rough guide.", "The remaining notes are on the crystal's structure and ground state.", "A partly filled 5f shell has several states in r²SCAN, and a calculation can end in one that is up to 0.1 eV per atom above the lowest, with another gap and another ranking of the magnetic orders.", "r²SCAN puts the filled 5f levels of plutonium too high and the empty ones too low, so the real gap may be much wider than r²SCAN's, as it was by 1.5 to 2 eV in our tests of three dioxides.", "With spin–orbit coupling a gap in r²SCAN is usually too narrow, so it needn't be nearer the real one than the gap without.", "r²SCAN can choose the wrong magnetic order, or give one to a crystal that really has none."], "caution": "Some of these results are doubtful; see the notes after them.", "values": {"electron_mass_mₑ": 20, "electron_masses_by_direction_mₑ": {"in the ab plane": 17, "along c": 30}, "electron_density_of_states_mass_mₑ": 13, "effective_density_of_conduction_states_at_300_K_per_cm3": 1.1e+21, "conduction_bottom_at": "Γ", "distance_to_the_next_conduction_band_of_its_spin_eV": 0.0, "distance_to_the_conduction_bottom_of_the_other_spin_eV": 0.15, "hole_mass_mₑ": 3.9, "hole_masses_by_direction_mₑ": {"in the ab plane": 6.3, "along c": 2.2}, "hole_density_of_states_mass_mₑ": 2.6, "effective_density_of_valence_states_at_300_K_per_cm3": 1e+20, "valence_top_at": "Γ", "distance_to_the_next_valence_band_of_its_spin_eV": 0.13, "distance_to_the_valence_top_of_the_other_spin_eV": 0.12}, "structure": {"cell": {"a": 5.476, "c": 9.688}, "sites": [["Ca", "2b", 0, 0, 0], ["Sc", "2c", "1/3", "2/3", 0.25], ["Pu", "2d", "2/3", "1/3", 0.25], ["O", "12i", 0.0153, 0.3689, 0.6401]], "relaxed_in": "r²SCAN", "starting_structure": "a calculated one from the Alexandria database"}, "ground_state": {"method": "r²SCAN", "program": "dft", "energy_above_hull_meV_per_atom": 44, "magnetic_order": "ferromagnetic", "kind_of_order_is_decided_in_this_method": false}, "notes_on_the_results": {"notes": ["HSE06 puts the conduction bottom at M, so the electrons' masses may differ from these.", "The remaining notes are on the crystal's structure and ground state.", "The ground state's moments on plutonium are the spins alone, without the orbital moments that spin–orbit coupling brings. The real moments on plutonium, and their order, may be quite different, or they may vanish.", "The magnetic order is undecided, since the lowest states are too close to rank with confidence.", "The gap depends on the order: in r²SCAN and on the same k-points, another state, with opposed spins and no net moment, has a gap that is 0.09 eV wider."], "on_the_method": {"known_error": "We have no test on magnets or on bands as narrow as its electrons' and holes', whose masses depend strongly on the functional, and whose real carriers often hop as small polarons."}}, "run_times": {"this_property": ["r²SCAN single point with band energies, 5 runs (18 atoms, 196 k-points, spin-polarised): from 22 s (bands at 65 k-points) to 88 s (bands at 320 k-points) on 16 vCPUs (Intel Xeon), summing to 4.1 min.", "BoltzTraP2, band interpolation and Boltzmann transport (18 atoms, 24 bands, 229 irreducible k-points): 12 s on 4 vCPUs (AMD EPYC).", "Together these used 66 vCPU-minutes."]}}